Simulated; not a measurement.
{"formula": "CuCo(PO4)2", "space_group": "P2_1/m", "property": "surface energy and band edges", "of": {"face": "(0 0 1)", "termination": "O, with P at 1.51 Å beneath it as cut"}, "method": {"name": "r²SCAN on a slab, with HSE06 for the band edges that are marked so", "program": "dft", "known_error": "Magnets with a gap are untested, and on ten faces of other crystals ionisation energies were on average 0.8 eV too low in r²SCAN and 0.4 eV off in HSE06, and up to 1.7 and 1.1 too low."}, "notes": ["The slab was started in the crystal's magnetic order, and no other was tried at the face.", "The moments are sizes, for each element's outermost atoms, however deep those lie. Each is within a sphere whose radius is about 0.4 of its atom's shortest bond, so a change in that bond at the face changes the value by that alone.", "The cut isn't flat, but goes round some atoms.", "The cut breaks 7.0 Co–O (1.93 Å) bonds per nm², for the two new faces together.", "The slab's atoms weren't shaken in DFT, so any distortion that orders the orbitals at the face may have been missed. In our tests with a U on six faces whose ions have a choice of orbitals, shaking lowered two surface energies, by 12 and 23%.", "The slab is bare and stoichiometric. A learned potential (PET-OMat) chose its cut and starting positions, from which r²SCAN relaxed it, with its middle held. A reconstruction may have been missed.", "The remaining notes are on the crystal's structure and ground state.", "r²SCAN binds monovalent Cu in oxides too weakly against divalent Cu and the metal, by about 0.1 eV for each Cu atom in our test against measurement. So it makes Cu₂O unstable against CuO and Cu, though the real one is stable.", "r²SCAN can choose the wrong magnetic order, or give one to a crystal that really has none."], "caution": "Some of these results are doubtful; see the notes after them.", "structure": {"cell": {"a": 4.881, "b": 5.857, "c": 9.987, "beta": 95.59}, "sites": [["Cu", "2e", 0.1432, 0.25, 0.1932], ["Co", "2e", 0.4425, 0.25, 0.7059], ["P", "2e", 0.6057, 0.25, 0.4009], ["P", "2e", 0.9508, 0.25, 0.892], ["O", "2e", 0.2511, 0.25, 0.8729], ["O", "2e", 0.289, 0.25, 0.3664], ["O", "2e", 0.6573, 0.25, 0.5532], ["O", "2e", 0.9031, 0.25, 0.0419], ["O", "4f", 0.2258, 0.5552, 0.1811], ["O", "4f", 0.2712, 0.5364, 0.6618]], "relaxed_in": "r²SCAN", "starting_structure": "a calculated one from the Alexandria database", "slab": {"atoms": 144, "thickness_A": 29.8, "surface_cell": {"a": 7.62, "b": 7.62, "gamma": 100.4}}}, "values": {"surface_energy_J_per_m2": 0.75, "ionisation_energy_eV": 9.23, "electron_affinity_eV": 9.08, "ionisation_energy_hse06_eV": 9.46, "electron_affinity_hse06_eV": 8.16, "gap_at_face_eV": 0.15, "tensile_surface_stress_averaged_over_directions_N_per_m": 0.5, "outer_atoms_move_out_from_slab_middle_A": {"O": 0.08}, "moment_within_spheres_of_topmost_atoms_μB": {"Co": 2.76}, "their_moment_within_spheres_in_the_crystal_μB": {"Co": 2.92}}, "ground_state": {"method": "r²SCAN", "program": "dft", "energy_above_hull_meV_per_atom": 68, "magnetic_order": "antiferromagnetic"}, "notes_on_the_results": {"notes": ["The electron affinity lies outside the usual range, so it may be wrong.", "HSE06 changes the step in potential across the face by 0.7 eV, far more than usual, so its band edges are less sure.", "In r²SCAN+U (U = 2.3 eV on Co) the crystal has a gap of 0.38 eV. Here it's relaxed and cut without the U, which our slabs keep only for closed shells, or for magnets with a clear gap. The slab's d or f electrons may still have settled in other orbitals than the crystal's, which isn't checked directly.", "The remaining notes are on the crystal's structure and ground state.", "Without a U, the gap in r²SCAN of a compound with moments on an open d shell can be several times too narrow."]}, "run_times": {"this_property": ["The learned potential PET-OMat, first guess at the structure, which DFT may not use (48 atoms): 10 s on 4 vCPUs (Intel Xeon).", "The learned potential PET-OMat, screening and relaxations of candidate slabs, 4 runs: from 3.7 min (at most 96 atoms, 1 face) to 19 min (at most 200 atoms, 9 faces) on 16 vCPUs (AMD EPYC), summing to 33 min.", "r²SCAN relaxation in a fixed cell, 6 runs (spin-polarised, cell with vacuum): from 1.9 min (96 atoms, 9 k-points, 7 steps) to 7.7 min (240 atoms, 4 k-points, 7 steps) on 16 vCPUs, summing to 34 min.", "r²SCAN single point, 12 runs (spin-polarised): from 46 s (96 atoms, 9 k-points, cell with vacuum) to 11 min (240 atoms, 9 k-points, cell with vacuum) on 16 vCPUs, summing to 42 min.", "r²SCAN single point with band energies, 5 runs (spin-polarised): from 25 s (48 atoms, 18 k-points, bands at 1 k-point) to 19 min (240 atoms, 9 k-points, bands at 14 k-points, cell with vacuum) on 16 vCPUs (Intel Xeon), summing to 39 min.", "HSE06 single point with band energies (48 atoms, 18 k-points, bands at 3 k-points, spin-polarised): 2.0 min on 32 vCPUs (Intel Xeon).", "HSE06 single point, 3 runs (spin-polarised, cell with vacuum): from 6.5 min (96 atoms, 4 k-points) to 31 min (96 atoms, 9 k-points) on 16 vCPUs, summing to 56 min.", "Together these used 56 vCPU-hours.", "These runs were for 3 cuts of its faces together."]}}